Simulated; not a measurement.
{"formula": "C26H36Cd2N2Se6", "space_group": "P-1", "property": "orbital make-up of the electronic states", "method": {"name": "r²SCAN+rVV10, with Löwdin's projections of the states", "program": "our DFT code", "known_error": "In our tests on 61 crystals, our DFT code and VASP agreed within 0.05 eV on a centre and 1 point on a share nine times in ten, but another choice of orbitals often changes a share by 10 to 60% of itself, and typically moves a centre by 0.1 eV, or by 0.3 for an early metal's d and 0.7 for a metal's p."}, "notes": ["Our DFT code projects the states on free atoms' orbitals, made orthogonal by Löwdin's method, and our own script averages over energy, so counts and shares are approximate.", "A shell's centre is the mean energy of the middle 80% of its filled states, over all its element's atoms, and its marks are the means around their 10% and 90% points. Its count includes its share of the bonds, so a formally empty shell has one too.", "In our tests against measurement (in arXiv:1505.05245 and arXiv:2007.11150), r²SCAN put the d states of Zn and Cd 1.6 to 3.2 eV too high.", "Energies are from the valence-band top, and states are counted down to −12 eV, or −17 for Cd 4d. A shell may have gaps between its marks, so its centre is a mean and needn't be a level. Weight in a distant band can pull a mark far out, and the centre too.", "The shares of the highest filled and the lowest empty state are means over any states that are degenerate with them. Those within 0.3 eV can differ, since a flatter band nearby can outweigh that state.", "The rest of the states lies in shells that aren't named, such as most elements' outer s, or in no orbital, as between the atoms. Most metals' empty p shells aren't projected on, so their neighbours' counts and shares take in part of that weight.", "These states are calculated without spin–orbit coupling, which would split Se 4p.", "The remaining notes are on the crystal's structure and ground state.", "The gap in r²SCAN+rVV10 is typically 20 to 30% too narrow, by our tests."], "caution": "Some of these results are doubtful; see the notes after them.", "structure": {"cell": {"a": 8.774, "b": 9.67, "c": 11.556, "alpha": 100.28, "beta": 111.66, "gamma": 107.64}, "sites": [["N", "2i", 0.1889, 0.0177, 0.3044], ["H", "2i", 0.0153, 0.7923, 0.2684], ["H", "2i", -0.101, 0.8906, 0.5647], ["H", "2i", 0.0118, 0.917, 0.1015], ["H", "2i", 0.0704, 0.9956, 0.7301], ["H", "2i", 0.083, 0.3669, 0.1616], ["H", "2i", 0.1877, 0.1017, 0.1478], ["H", "2i", 0.0931, 0.193, 0.3096], ["H", "2i", 0.1319, 0.5185, 0.8446], ["H", "2i", 0.2429, 0.8204, 0.3104], ["H", "2i", 0.237, 0.9353, 0.1453], ["H", "2i", 0.1834, -0.1085, 0.4352], ["H", "2i", 0.2065, 0.513, 0.3902], ["H", "2i", 0.3411, 0.822, 0.7702], ["H", "2i", 0.3852, 0.7196, 0.9522], ["H", "2i", 0.4014, 0.2336, 0.3704], ["H", "2i", 0.4646, 0.0738, 0.3692], ["H", "2i", 0.4047, 0.1442, 0.4933], ["H", "2i", 0.4065, 0.5498, 0.2881], ["Cd", "2i", 0.3898, 0.3829, 0.8298], ["C", "2i", 0.1532, -0.0092, 0.1637], ["C", "2i", 0.0471, 0.4254, 0.0905], ["C", "2i", 0.0749, 0.5096, 0.9132], ["C", "2i", 0.0685, 0.0857, 0.3313], ["C", "2i", 0.1241, 0.4351, 0.0044], ["C", "2i", 0.1553, 0.8688, 0.332], ["C", "2i", 0.3799, 0.1258, 0.3912], ["C", "2i", 0.3349, 0.506, 0.4387], ["C", "2i", 0.3816, 0.4777, 0.559], ["C", "2i", 0.4111, 0.9016, 0.8704], ["C", "2i", 0.437, 0.843, 0.9742], ["C", "2i", 0.4502, 0.5275, 0.381], ["C", "2i", 0.474, 0.0602, 0.895], ["Se", "2i", 0.2132, 0.451, 0.63], ["Se", "2i", 0.2969, 0.3474, 0.021], ["Se", "2i", 0.4435, 0.1394, 0.7509]], "relaxed_in": "r²SCAN+rVV10", "starting_structure": "a measured one from the Crystallography Open Database"}, "values": {"filled_shells": {"N 2p": {"electrons_per_atom": 2.3, "centre_eV": -7.88, "lower_mark_eV": -9.3, "upper_mark_eV": -5.8}, "H 1s": {"electrons_per_atom": 0.6, "centre_eV": -6.82, "lower_mark_eV": -10.1, "upper_mark_eV": -4.9}, "Cd 4d": {"electrons_per_atom": 10.0, "centre_eV": -8.28, "lower_mark_eV": -8.6, "upper_mark_eV": -7.8}, "C 2p": {"electrons_per_atom": 2.9, "centre_eV": -5.99, "lower_mark_eV": -9.8, "upper_mark_eV": -2.5}, "Se 4p": {"electrons_per_atom": 4.5, "centre_eV": -2.18, "lower_mark_eV": -5.5, "upper_mark_eV": -0.5}}, "shares_within_0.3_eV_of_the_valence_band_top_percent": {"Se 4p": 72, "C 2p": 25, "Cd 4d": 1, "the rest": 2}, "shares_within_0.3_eV_of_the_conduction_band_bottom_percent": {"C 2p": 75, "Se 4p": 5, "H 1s": 3, "the rest": 17}, "shares_of_the_highest_filled_state_percent": {"Se 4p": 73, "C 2p": 25, "the rest": 1}, "shares_of_the_lowest_empty_state_percent": {"C 2p": 66, "Se 4p": 7, "H 1s": 4, "the rest": 23}}, "ground_state": {"method": "r²SCAN+rVV10", "program": "our DFT code", "energy_above_hull_meV_per_atom": 161, "magnetic_order": "none"}, "notes_on_the_results": {"notes": ["What a shell has below the lowest energy that is counted, as in the 2s bands of N, O and F, is left out, so its count can be short. That limit may run through a band here, so the marks and centres of H 1s may depend on it.", "The remaining notes are on the crystal's structure and ground state.", "The crystal's relaxation moved far from the starting structure.", "Its volume ends 8% smaller than in the measured structure from which it began."]}, "run_times": {"this_property": ["Our DFT code, r²SCAN+rVV10 single point with density of states (72 atoms, 36 k-points, 336-point k-mesh for the density of states): 7.3 min on 16 vCPUs (AMD EPYC)."]}}